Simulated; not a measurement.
{"formula": "RbGaCr2O8", "space_group": "C2/m", "property": "point defect", "of": {"defect": "Ni on Ga's site"}, "method": {"name": "HSE06 supercell at one k-point, with the atoms held where r²SCAN left them after a search in PBEsol, and corrected for its size", "program": "VASP 6.6.1, with our DFT code for the band gap and the permittivities, and pydefect 0.10.1 for the correction", "known_error": "Twelve levels of V to Ni in five semiconductors, none an oxide or halide, lay 0.2 eV too near the valence band on average and up to 0.75."}, "notes": ["Charges from +1 to −3 were calculated, in a supercell of 48 atoms whose images lie 9.7 Å apart. There, at one mean-value k-point, away from Γ, VASP relaxed 22 defect structures with PBEsol, and then, with r²SCAN, the best at each charge that the defect held. A relaxation stops, often at its first step in the second functional, once it is predicted to gain under 4 meV more in the first or 8 meV in the second, and that gain is counted. One that runs out of steps may have up to 50 meV left. The size correction (after Kumagai and Oba) uses a static permittivity of 5.4 to 9.1 by axis.", "VASP then ran HSE06 on four of the defect's structures and on the perfect cell, with the atoms held. Those are the states that were stable in r²SCAN or might become so, with any other spin that lay lowest in PBEsol but that neither of the two could hold, and the hybrid hasn't tested any other charge. The valence-band top is the perfect cell's highest level, moved by r²SCAN's step from its k-point to the true top, and the gap of 3.8 eV is HSE06's by our DFT code.", "Where Ni has a partly filled d or f shell, its levels are less sure, since its structures and spins come from semilocal functionals, and a hybrid too can misplace such a shell.", "Only the nearest neighbours are listed, so longer bonds may be left out.", "In such a compound of Cr, HSE06's gap may be too wide as well as too narrow, and the levels' depths err with it.", "The remaining notes are on the crystal's structure and ground state.", "In a chromate or an alkali metal's vanadate, the gap in r²SCAN can be too wide, as four were by 15 to 23% in our tests."], "caution": "Some of these results are doubtful; see the notes after them.", "structure": {"cell": {"a": 8.59, "b": 5.442, "c": 8.035, "beta": 95.94}, "sites": [["Rb", "2a", 0, 0, 0], ["Ga", "2c", 0, 0, 0.5], ["Cr", "4i", 0.3771, 0, 0.695], ["O", "4i", 0.2278, 0, 0.5518], ["O", "4i", 0.3231, 0, 0.8794], ["O", "8j", 0.0159, 0.2491, 0.327]], "relaxed_in": "r²SCAN", "starting_structure": "a calculated one from the Materials Cloud three-dimensional crystals database, as copied in the data set Massive Atomic Diversity"}, "values": {"host_band_gap_eV": 3.76, "stable_charges": null, "transition_levels": [{"charges": "+1/0", "above_valence_band_eV": null, "below_conduction_band_eV": null}, {"charges": "0/-1", "above_valence_band_eV": null, "below_conduction_band_eV": null}, {"charges": "-1/-3", "above_valence_band_eV": null, "below_conduction_band_eV": null}]}, "ground_state": {"method": "r²SCAN", "program": "our DFT code", "energy_above_hull_meV_per_atom": 0, "magnetic_order": "none"}, "notes_on_the_results": {"notes": ["As the Fermi level rises through the gap, the defect's charge seems to go from +1 to 0, then −1, then −3. (+1/0) isn't settled, and came out 0.66 eV above the valence-band top and 3.10 eV below the conduction-band bottom. (0/−1) isn't settled, and came out 1.38 eV above the valence-band top and 2.38 eV below the conduction-band bottom. (−1/−3) isn't settled: at a charge of −2, a further hole may well be held like the one before it, but this method can't show by how much. Whatever that state's energy, the charges −1 and −3 cross 2.75 eV above the valence-band top and 1.01 eV below the conduction-band bottom. The charge of −1 may not be stable at all, since the state at a charge of −2 may lie lower.", "Counting from the valence-band top, the study from r²SCAN's energies, in the same gap, has (+1/0) at 1.14 eV; (0/−1) at 1.75 eV.", "At a charge of −1, with two unpaired electrons and 82% of the atoms' spin on one Ni, it has 6 O at 1.97 Å, where Ga had 6 O at 1.96 Å. At a charge of 0, with one unpaired electron and 71% of the atoms' spin on one Ni, it has 6 O at 1.87 to 1.99 Å, where Ga had 6 O at 1.96 Å. At a charge of −3, with four unpaired electrons and 80% of the atoms' spin on one Ni and two Cr, it has 6 O at 1.92 to 1.95 Å, where Ga had 6 O at 1.96 Å. At a charge of +1, it has 6 O at 1.85 Å, where Ga had 6 O at 1.96 Å.", "At a charge of −3, HSE06 leaves a force of 2.7 eV/Å, net of any in the perfect cell, on an atom, so that state might gain up to some tenths of an eV by relaxing."]}, "run_times": {"this_property": ["Our DFT code, r²SCAN single point (12 atoms, 48 k-points): 9 s on 4 vCPUs (Intel Xeon).", "Our DFT code, HSE06 single point with band energies (12 atoms, 63 k-points, bands at 5 k-points): 86 s on 16 vCPUs (AMD EPYC).", "Our DFT code, r²SCAN single point with band energies (12 atoms, 108 k-points, bands at 4 k-points): 12 s on 4 vCPUs (Intel Xeon).", "Our DFT code, r²SCAN DFPT Γ-point phonons, permittivity and Born charges with their ground state (12 atoms, 96 k-points, further k-points of its own for the field's response): 29 s on 16 vCPUs (AMD EPYC).", "pydefect, finite-size charge corrections, 29 runs: 1 to 3 s each on 4 vCPUs, summing to 62 s.", "Its runs, timed or not, include those on the perfect crystal, and the semilocal search for the defect's structures."]}}